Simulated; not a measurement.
{"material": "CoAl on InAlAs₂(001)", "family": "semiconductors under one contact", "design": {"semiconductor": "InAlAs2", "face": "(001)", "contact": "CoAl"}, "name": "CoAl on InAlAs₂(001)", "semiconductor": "InAlAs2", "semiconductor_face": "(001)", "contact": "CoAl", "contact_structure": "CsCl type", "contact_space_group": "Pm-3m", "spin": "none, so any magnetic order is left out", "terminating_element": null, "segregated_element": null, "method": "Periodic cells of alternating semiconductor and contact, each with two interfaces and its own orientation of the contact, which takes the strain. The learned potential PET-MAD chose each cell's endings and arrangement. Our DFT code then relaxed all but the semiconductor's middle in r²SCAN (PAW, 480 eV). A barrier joins r²SCAN's Fermi level to the bulk's HSE06 band edges through the electrostatic potential in that middle, with spin–orbit coupling in the valence edge. It and the interface energy are means of the cell's two interfaces. The interface energy is against the bulk semiconductor and the strained contact, whose strain energy is the learned potential's, at the chemical potentials given, which are in the middle of any range that is left free, and against the pure element for any added atoms. That with no reservoir has each cell at the potentials that favour it least, of those that the two crystals allow with the difference between the two mixed elements held as given. A relaxation has settled once its forces are under 0.12 eV/Å and the next step promises under 0.03 eV, or once they are under 0.35 eV/Å and two steps have gained under 0.03 eV.", "check_against_measurements": {"summary": "The calculated electron barriers were compared with 84 published values, for cleanly laid metals and a few silicides on 16 semiconductors, and their difference between two semiconductors under one contact was 0.42 eV off (root mean square), or 0.38 eV without two partly finished cases. Diamond, SiC, GaN and ZnO were then set aside, as their barriers had been 0.6 to 1.2 eV off in separate checks of changing the contact, and on the other eleven it was 0.30 eV off, against 0.58 eV for predicting none, with barriers that were 0.16 eV too low on average, and nearly 0.4 eV on ZnS, ZnTe and CdTe. The difference between two contacts on one III–V crystal was worse than predicting none, and so was that between two nitrides or other such compounds on Si or Ge. On Ge, counting a later comparison, six of the seven contacts that were calculated under 0.35 eV measure 0.49 to 0.60. The ordered alloys, InAs, GaSb, AlSb, AlP, BP, BAs, BeTe, CdSe, the polar faces of CdS, compound contacts on any of these but Si and Ge, hole barriers, interface energies and the effect of changing the face are unchecked.", "properties": {"electron barrier": {"bar": "missed, with an error in a change of 0.42 eV, against a bar of 0.40 and 1.50 for predicting no change, once two partly finished cases are counted", "least_change_taken_as_resolved": "0.45 eV"}}, "failed": {"a barrier's change between two contacts on one III–V crystal": "an error in a change of 0.22 eV, against a bar of 0.40 and 0.17 for predicting no change", "a barrier's change between two nitrides or other such compounds on Si or Ge": "an error in a change of 0.36 eV, against a bar of 0.40 and 0.26 for predicting no change"}}, "notes": ["arsenic's chemical potential is against its layers as r²SCAN relaxed them, which lie much further apart than in grey arsenic", "every interface is clean and at 0 K; the search lets the outer 3 to 4 Å of each crystal mix, which for a reactive metal can take up most or all of the contact, as that may be only 11 Å thick", "the search is short and can miss the lowest arrangement, and the barriers have no image lowering or band bending", "the k-mesh is shifted to leave out the zone's centre, so states at a band's very edge aren't sampled; a negative barrier means that the Fermi level lies in the band, and its size is rough", "VASP supplied the band edges' small steps from the k-mesh to the true extrema, and the spin–orbit shift", "the two mixed elements' chemical potentials differ as the energies of formation of InAs and AlAs do, or as nearly as the contact allows", "InAlAs₂ is an ordered crystal, which stands for the alloy with equal parts"], "caution": "Some of these results are doubtful; see the notes after them.", "electron_barrier_eV": 0.5, "hole_barrier_eV": 0.86, "hse06_band_gap_eV": 1.36, "interface_energy_J_per_m2": 1.57, "interface_energy_with_no_reservoir_J_per_m2": 1.74, "values_are": "means over the cells", "cells_without_a_result": 0, "barrier_standard_error_eV": 0.08, "barrier_standard_error_is": "from the 0.14 eV by which such a contact's cells usually scatter", "chemical_potentials_against_the_elements_eV": {"In": -0.3, "Al": -0.78, "As": -0.44, "Co": -0.3}, "cells": [{"contact_face": "(110)", "contact_strains_percent": [4.0, -1.9], "area_angstrom2": 69.1, "formula": "Al58As35Co42In16", "electron_barrier_eV": 0.47, "hole_barrier_eV": 0.89, "interface_energy_J_per_m2": 1.33, "rough_electron_barriers_at_the_semiconductors_upper_and_lower_faces_from_the_field_in_its_middle_eV": [0.36, 0.59], "k_mesh": [4, 4, 1], "largest_force_eV_per_angstrom": 0.024, "relaxation_settled": true, "thickest_mixed_layer_angstrom": 0.0, "contact_atoms": 84, "contact_atoms_over_3.6_angstrom_from_the_semiconductors": 62, "structure_from_the_learned_potential": {"lattice_angstrom": [[8.311, 0.0, 0.0], [0.0, 8.311, 0.0], [-0.017, 1.044, 38.803]], "species": ["Co", "Co", "Al", "Al", "Co", "Al", "Co", "Co", "Al", "Co", "Al", "Al", "Al", "Al", "Co", "Co", "Al", "Al", "Co", "Al", "Al", "Co", "Co", "Co", "As", "As", "As", "In", "In", "In", "As", "As", "As", "As", "In", "Al", "Al", "Al", "Al", "As", "As", "As", "As", "In", "In", "In", "In", "As", "As", "As", "As", "Al", "Al", "Al", "Al", "As", "As", "As", "As", "In", "In", "In", "In", "As", "As", "As", "As", "Al", "Al", "Al", "Al", "As", "As", "As", "As", "In", "In", "In", "In", "As", "As", "As", "As", "Al", "Al", "Al", "Al", "As", "As", "As", "As", "Co", "Co", "Al", "Al", "Al", "Al", "Al", "Al", "Co", "Co", "Co", "Co", "Co", "Co", "Al", "Al", "Al", "Al", "Co", "Co", "Co", "Co", "Al", "Al", "Al", "Al", "Al", "Al", "Al", "Al", "Co", "Co", "Co", "Co", "Co", "Co", "Al", "Al", "Al", "Al", "Al", "Al", "Co", "Co", "Co", "Co", "Co", "Co", "Al", "Al", "Al", "Al", "Al", "Al", "Co", "Co", "Co", "Co", "Co", "Co"], "cartesian_positions_angstrom": [[4.204, 6.547, -15.022], [4.199, 1.037, -15.03], [2.109, 7.957, -14.98], [6.289, 7.948, -14.988], [4.204, 3.787, -15.007], [2.127, 5.173, -14.948], [0.047, 1.031, -14.979], [0.046, 6.556, -14.967], [2.118, 2.427, -14.948], [0.041, 3.792, -14.968], [6.28, 2.389, -15.004], [6.282, 5.169, -14.984], [4.186, 7.948, -13.161], [4.186, 5.164, -12.992], [2.12, 6.624, -12.937], [2.101, 1.022, -12.934], [4.18, 2.408, -13.013], [0.114, 5.189, -12.969], [6.302, 1.002, -12.937], [0.043, 2.401, -12.971], [0.043, 7.958, -12.952], [2.135, 3.809, -12.852], [6.211, 3.742, -13.012], [6.259, 6.554, -12.94], [2.764, 8.045, -11.109], [5.628, 7.969, -11.158], [6.69, 4.986, -11.215], [2.011, 5.418, -10.602], [2.075, 2.409, -10.524], [6.238, 2.303, -10.519], [0.356, 6.259, -8.497], [3.728, 6.146, -8.419], [0.012, 2.143, -8.806], [4.152, 2.172, -8.771], [6.173, 6.348, -9.016], [0.086, 0.119, -7.303], [0.04, 4.118, -7.264], [4.083, 8.404, -7.33], [4.126, 4.075, -7.184], [6.236, 0.004, -6.004], [6.254, 4.144, -5.92], [2.091, 0.059, -5.88], [2.061, 4.11, -5.855], [6.233, 6.233, -4.298], [6.233, 2.078, -4.298], [2.078, 6.233, -4.298], [2.078, 2.078, -4.298], [0.0, 6.233, -2.695], [0.0, 2.078, -2.695], [4.156, 6.233, -2.695], [4.156, 2.078, -2.695], [0.0, 0.0, -1.348], [0.0, 4.156, -1.348], [4.156, 8.311, -1.348], [4.156, 4.156, -1.348], [6.233, 0.0, 0.0], [6.233, 4.156, 0.0], [2.078, 0.0, 0.0], [2.078, 4.156, 0.0], [6.233, 6.233, 1.603], [6.233, 2.078, 1.603], [2.078, 6.233, 1.603], [2.078, 2.078, 1.603], [0.0, 6.233, 3.206], [0.0, 2.078, 3.206], [4.156, 6.233, 3.206], [4.156, 2.078, 3.206], [0.0, 0.0, 4.554], [0.0, 4.156, 4.554], [4.156, 8.311, 4.554], [4.156, 4.156, 4.554], [6.233, -0.055, 5.91], [6.233, 4.199, 5.91], [2.078, -0.055, 5.91], [2.077, 4.199, 5.91], [6.232, 2.072, 7.406], [2.077, 2.072, 7.406], [2.074, 6.228, 7.601], [6.23, 6.228, 7.602], [4.155, 2.066, 8.983], [0.0, 2.066, 8.983], [4.154, 6.222, 9.267], [-0.002, 6.222, 9.267], [4.153, 4.017, 10.463], [4.15, 0.114, 10.462], [8.306, 0.114, 10.462], [8.309, 4.017, 10.463], [6.229, 0.347, 11.876], [2.074, 0.347, 11.876], [6.232, 3.783, 11.877], [2.077, 3.783, 11.878], [6.262, 2.067, 13.618], [2.106, 2.067, 13.619], [0.036, 6.222, 13.826], [4.191, 6.222, 13.824], [4.185, 0.657, 13.818], [0.029, 0.657, 13.82], [4.186, 3.478, 13.819], [0.03, 3.478, 13.82], [6.272, 7.606, 13.898], [2.116, 7.606, 13.899], [6.272, 4.837, 13.899], [2.116, 4.837, 13.9], [4.184, 2.066, 15.809], [0.029, 2.066, 15.811], [2.106, 0.695, 15.812], [6.262, 0.695, 15.81], [6.262, 3.439, 15.811], [2.106, 3.439, 15.812], [4.186, 7.608, 15.856], [4.186, 4.836, 15.857], [0.031, 4.836, 15.859], [0.031, 7.608, 15.859], [6.264, 6.223, 15.867], [2.107, 6.223, 15.869], [0.029, 6.222, 17.839], [4.184, 6.223, 17.834], [0.029, 0.686, 17.825], [4.184, 0.686, 17.821], [0.03, 3.448, 17.825], [4.184, 3.447, 17.82], [6.263, 7.615, 17.84], [2.107, 7.615, 17.843], [6.264, 2.066, 17.82], [2.107, 2.066, 17.824], [6.263, 4.829, 17.84], [2.107, 4.829, 17.843], [6.264, 6.222, 19.824], [2.105, 6.222, 19.83], [6.264, 0.682, 19.823], [2.105, 0.684, 19.831], [6.264, 3.448, 19.822], [2.105, 3.45, 19.829], [4.184, 7.609, 19.823], [0.031, 7.609, 19.832], [4.185, 2.066, 19.818], [0.03, 2.066, 19.827], [4.185, 4.834, 19.82], [0.031, 4.834, 19.831], [4.183, 6.216, 21.809], [0.032, 6.221, 21.832], [4.183, 0.68, 21.81], [0.031, 0.68, 21.831], [4.181, 3.456, 21.805], [0.032, 3.454, 21.828], [2.106, 7.605, 21.827], [6.267, 7.603, 21.817], [2.103, 2.072, 21.825], [6.267, 2.064, 21.811], [2.106, 4.838, 21.832], [6.266, 4.836, 21.811]]}, "structure_relaxed_in_r2scan": {"lattice_angstrom": [[8.311, 0.0, 0.0], [0.0, 8.311, 0.0], [-0.034, 1.05, 38.797]], "species": ["Co", "Co", "Al", "Al", "Co", "Al", "Co", "Co", "Al", "Co", "Al", "Al", "Al", "Al", "Co", "Co", "Al", "Al", "Co", "Al", "Al", "Co", "Co", "Co", "As", "As", "As", "In", "In", "In", "As", "As", "As", "As", "In", "Al", "Al", "Al", "Al", "As", "As", "As", "As", "In", "In", "In", "In", "As", "As", "As", "As", "Al", "Al", "Al", "Al", "As", "As", "As", "As", "In", "In", "In", "In", "As", "As", "As", "As", "Al", "Al", "Al", "Al", "As", "As", "As", "As", "In", "In", "In", "In", "As", "As", "As", "As", "Al", "Al", "Al", "Al", "As", "As", "As", "As", "Co", "Co", "Al", "Al", "Al", "Al", "Al", "Al", "Co", "Co", "Co", "Co", "Co", "Co", "Al", "Al", "Al", "Al", "Co", "Co", "Co", "Co", "Al", "Al", "Al", "Al", "Al", "Al", "Al", "Al", "Co", "Co", "Co", "Co", "Co", "Co", "Al", "Al", "Al", "Al", "Al", "Al", "Co", "Co", "Co", "Co", "Co", "Co", "Al", "Al", "Al", "Al", "Al", "Al", "Co", "Co", "Co", "Co", "Co", "Co"], "cartesian_positions_angstrom": [[4.208, 6.545, -15.013], [4.21, 1.03, -15.014], [2.124, 7.954, -14.982], [6.295, 7.936, -14.976], [4.206, 3.784, -14.995], [2.143, 5.17, -14.951], [0.053, 1.019, -14.972], [0.063, 6.56, -14.977], [2.129, 2.416, -14.948], [0.067, 3.786, -14.977], [6.29, 2.394, -14.974], [6.291, 5.161, -14.966], [4.186, 7.943, -13.125], [4.188, 5.167, -12.979], [2.12, 6.622, -12.958], [2.099, 1.022, -12.938], [4.178, 2.4, -13.008], [0.127, 5.184, -13.031], [6.304, 0.997, -12.948], [0.042, 2.399, -12.985], [0.046, 7.95, -12.942], [2.142, 3.791, -12.882], [6.189, 3.732, -12.972], [6.261, 6.551, -12.938], [2.709, 8.008, -11.096], [5.671, 7.943, -11.152], [6.864, 5.01, -11.209], [1.821, 5.386, -10.657], [2.073, 2.4, -10.556], [6.22, 2.325, -10.55], [0.367, 6.262, -8.449], [3.713, 6.13, -8.476], [0.004, 2.156, -8.812], [4.141, 2.15, -8.791], [6.178, 6.304, -9.04], [0.073, 0.142, -7.293], [0.037, 4.11, -7.246], [4.082, 8.37, -7.351], [4.124, 4.077, -7.21], [6.226, 0.009, -5.983], [6.244, 4.143, -5.906], [2.093, 0.055, -5.878], [2.069, 4.112, -5.846], [6.233, 6.233, -4.298], [6.233, 2.078, -4.298], [2.078, 6.233, -4.298], [2.078, 2.078, -4.298], [0.0, 6.233, -2.695], [0.0, 2.078, -2.695], [4.156, 6.233, -2.695], [4.156, 2.078, -2.695], [0.0, 0.0, -1.348], [0.0, 4.156, -1.348], [4.156, 8.311, -1.348], [4.156, 4.156, -1.348], [6.233, 0.0, 0.0], [6.233, 4.156, 0.0], [2.078, 0.0, 0.0], [2.078, 4.156, 0.0], [6.233, 6.233, 1.603], [6.233, 2.078, 1.603], [2.078, 6.233, 1.603], [2.078, 2.078, 1.603], [0.0, 6.233, 3.206], [0.0, 2.078, 3.206], [4.156, 6.233, 3.206], [4.156, 2.078, 3.206], [0.0, 0.0, 4.554], [0.0, 4.156, 4.554], [4.156, 8.311, 4.554], [4.156, 4.156, 4.554], [6.234, -0.055, 5.911], [6.234, 4.203, 5.911], [2.079, -0.055, 5.911], [2.079, 4.203, 5.911], [6.24, 2.074, 7.411], [2.084, 2.074, 7.411], [2.083, 6.229, 7.609], [6.239, 6.229, 7.609], [4.162, 2.07, 8.982], [0.007, 2.07, 8.983], [4.162, 6.225, 9.265], [0.006, 6.225, 9.265], [4.165, 4.018, 10.474], [4.163, 0.119, 10.473], [8.318, 0.119, 10.473], [8.32, 4.019, 10.474], [6.242, 0.356, 11.883], [2.086, 0.355, 11.883], [6.244, 3.778, 11.882], [2.089, 3.778, 11.883], [6.253, 2.066, 13.616], [2.098, 2.066, 13.616], [0.022, 6.222, 13.836], [4.178, 6.222, 13.834], [4.177, 0.657, 13.852], [0.021, 0.657, 13.853], [4.176, 3.476, 13.851], [0.021, 3.476, 13.853], [6.258, 7.623, 13.905], [2.102, 7.623, 13.906], [6.256, 4.822, 13.904], [2.101, 4.822, 13.905], [4.177, 2.067, 15.821], [0.023, 2.066, 15.823], [2.1, 0.694, 15.824], [6.256, 0.694, 15.824], [6.256, 3.439, 15.824], [2.099, 3.439, 15.824], [4.178, 7.61, 15.864], [4.178, 4.834, 15.864], [0.022, 4.834, 15.865], [0.022, 7.611, 15.866], [6.256, 6.221, 15.861], [2.1, 6.222, 15.862], [0.024, 6.221, 17.842], [4.179, 6.222, 17.839], [0.024, 0.685, 17.834], [4.179, 0.685, 17.831], [0.024, 3.448, 17.833], [4.18, 3.448, 17.831], [6.257, 7.612, 17.844], [2.101, 7.612, 17.845], [6.257, 2.066, 17.823], [2.102, 2.066, 17.826], [6.258, 4.832, 17.845], [2.101, 4.832, 17.845], [6.259, 6.221, 19.832], [2.102, 6.221, 19.833], [6.26, 0.684, 19.829], [2.1, 0.685, 19.832], [6.259, 3.448, 19.829], [2.101, 3.45, 19.831], [4.18, 7.608, 19.826], [0.024, 7.607, 19.832], [4.18, 2.066, 19.825], [0.025, 2.068, 19.83], [4.181, 4.836, 19.827], [0.025, 4.836, 19.835], [4.179, 6.218, 21.816], [0.027, 6.222, 21.831], [4.179, 0.68, 21.814], [0.024, 0.682, 21.826], [4.178, 3.456, 21.813], [0.026, 3.451, 21.83], [2.1, 7.606, 21.822], [6.261, 7.604, 21.824], [2.099, 2.072, 21.827], [6.26, 2.066, 21.824], [2.104, 4.838, 21.831], [6.26, 4.834, 21.824]]}}, {"contact_face": "(110)", "contact_strains_percent": [4.0, -1.9], "area_angstrom2": 69.1, "formula": "Al58As35Co44In16", "electron_barrier_eV": 0.64, "hole_barrier_eV": 0.72, "interface_energy_J_per_m2": 1.73, "k_mesh": [4, 2, 1], "largest_force_eV_per_angstrom": 0.057, "relaxation_settled": true, "thickest_mixed_layer_angstrom": 0.0, "contact_atoms": 86, "contact_atoms_over_3.6_angstrom_from_the_semiconductors": 60, "structure_from_the_learned_potential": {"lattice_angstrom": [[4.156, 4.156, 0.0], [-8.311, 8.311, 0.0], [-1.302, 0.293, 38.661]], "species": ["Al", "Co", "Al", "Al", "Al", "Co", "Co", "Co", "Al", "Al", "Co", "Co", "Al", "Co", "Co", "Al", "Co", "Al", "Co", "Al", "Al", "Co", "Al", "Co", "As", "As", "Co", "As", "As", "In", "In", "As", "As", "As", "As", "In", "In", "Al", "Al", "Al", "Al", "As", "As", "As", "As", "In", "In", "In", "In", "As", "As", "As", "As", "Al", "Al", "Al", "Al", "As", "As", "As", "As", "In", "In", "In", "In", "As", "As", "As", "As", "Al", "Al", "Al", "Al", "As", "As", "As", "As", "In", "In", "In", "In", "As", "As", "As", "As", "Al", "Al", "Al", "Al", "As", "As", "Co", "As", "Co", "Al", "Co", "Co", "Co", "Al", "Al", "Co", "Al", "Al", "Al", "Co", "Co", "Al", "Co", "Al", "Al", "Al", "Co", "Al", "Al", "Co", "Co", "Co", "Al", "Al", "Al", "Al", "Al", "Al", "Co", "Co", "Co", "Co", "Co", "Co", "Al", "Al", "Al", "Al", "Al", "Al", "Co", "Co", "Co", "Co", "Co", "Co", "Al", "Al", "Al", "Al", "Al", "Al", "Co", "Co", "Co", "Co", "Co", "Co"], "cartesian_positions_angstrom": [[3.691, 3.722, -15.639], [1.268, 4.069, -15.633], [0.931, 6.492, -15.605], [1.62, 1.652, -15.647], [-1.159, 4.398, -15.61], [3.348, 6.136, -15.621], [-2.181, 11.686, -15.676], [-4.259, 9.61, -15.674], [-3.921, 7.187, -15.67], [-1.829, 9.267, -15.665], [-1.498, 6.841, -15.628], [0.578, 8.92, -15.612], [2.288, 5.125, -13.596], [2.674, 2.732, -13.649], [2.0, 7.51, -13.571], [-5.315, 8.666, -13.706], [4.73, 4.719, -13.697], [-0.412, 7.834, -13.599], [-0.139, 5.394, -13.668], [-3.255, 10.606, -13.69], [0.287, 2.974, -13.613], [-0.789, 10.335, -13.657], [-2.545, 5.796, -13.606], [-2.872, 8.226, -13.708], [-1.139, 4.519, -11.768], [3.737, 3.777, -11.769], [-2.158, 11.719, -11.853], [-1.808, 9.233, -11.833], [-3.97, 7.367, -11.837], [-2.21, 6.252, -10.004], [2.125, 1.537, -10.642], [-4.45, 10.335, -8.496], [-4.128, 6.216, -8.25], [0.055, 2.09, -8.888], [0.146, 6.321, -8.797], [2.174, 6.165, -10.714], [-6.327, 6.599, -9.546], [0.086, 8.205, -7.161], [-4.172, 8.368, -7.064], [-0.098, 0.084, -7.342], [0.062, 4.157, -7.453], [-2.028, 8.304, -5.863], [-6.338, 8.309, -5.897], [2.035, 4.184, -5.94], [-1.954, 4.142, -5.933], [-2.078, 6.233, -4.298], [-6.233, 6.233, -4.298], [2.078, 2.078, -4.298], [2.078, 6.233, -4.298], [0.0, 6.233, -2.695], [-4.156, 6.233, -2.695], [-4.156, 10.389, -2.695], [0.0, 2.078, -2.695], [0.0, 8.311, -1.348], [-4.156, 8.311, -1.348], [0.0, 0.0, -1.348], [0.0, 4.156, -1.348], [-2.078, 8.311, 0.0], [-6.233, 8.311, 0.0], [2.078, 4.156, 0.0], [-2.078, 4.156, 0.0], [-2.078, 6.233, 1.603], [-6.233, 6.233, 1.603], [2.078, 2.078, 1.603], [2.078, 6.233, 1.603], [0.0, 6.233, 3.206], [-4.156, 6.233, 3.206], [-4.156, 10.389, 3.206], [0.0, 2.078, 3.206], [0.0, 8.311, 4.554], [-4.156, 8.311, 4.554], [0.0, 0.0, 4.554], [0.0, 4.156, 4.554], [-2.099, 8.292, 5.928], [-6.212, 8.353, 5.89], [2.091, 4.116, 5.896], [-2.098, 4.197, 5.93], [-6.13, 10.392, 7.559], [-6.286, 6.275, 7.448], [2.103, 6.215, 7.441], [-2.212, 6.262, 7.621], [-4.036, 10.528, 9.205], [0.04, 1.931, 9.013], [-0.009, 6.042, 8.997], [-4.373, 6.109, 9.206], [-7.937, 8.434, 10.621], [-0.157, 3.969, 10.243], [-3.018, 9.339, 11.106], [-0.526, 6.986, 11.159], [-5.314, 7.646, 11.137], [-2.388, 4.658, 11.276], [-4.734, 5.183, 11.269], [2.118, 3.998, 11.285], [1.36, 2.985, 13.19], [-4.529, 10.891, 13.099], [-4.221, 8.524, 13.073], [-6.229, 6.431, 13.088], [-1.385, 5.763, 13.144], [0.992, 5.452, 13.101], [-6.646, 8.91, 13.136], [-3.493, 3.714, 13.143], [-1.043, 3.274, 13.118], [-1.769, 8.176, 13.153], [-3.778, 6.162, 13.189], [-0.714, 0.82, 13.038], [-5.571, 9.898, 15.123], [-3.144, 9.559, 15.101], [-7.645, 7.811, 15.097], [2.4, 4.021, 15.098], [-5.228, 7.484, 15.109], [0.297, 1.92, 15.106], [-0.028, 4.363, 15.123], [-0.371, 6.795, 15.133], [-2.439, 4.715, 15.132], [-2.791, 7.15, 15.133], [-2.114, 2.289, 15.102], [-4.87, 5.061, 15.141], [-1.757, 8.178, 17.103], [1.009, 5.4, 17.091], [-4.531, 10.942, 17.082], [-3.836, 6.098, 17.1], [-1.066, 3.324, 17.091], [-6.611, 8.862, 17.083], [-1.411, 5.752, 17.109], [1.357, 2.975, 17.091], [-4.182, 8.52, 17.092], [-3.486, 3.671, 17.108], [-0.724, 0.898, 17.086], [-6.262, 6.442, 17.091], [-0.373, 6.786, 19.081], [2.393, 4.017, 19.064], [-3.144, 9.557, 19.062], [-2.451, 4.708, 19.081], [0.316, 1.94, 19.064], [-5.221, 7.479, 19.062], [-0.029, 4.363, 19.075], [-5.569, 9.904, 19.06], [-2.797, 7.133, 19.075], [-2.107, 2.285, 19.074], [-7.648, 7.826, 19.059], [-4.874, 5.056, 19.077], [1.007, 5.401, 21.057], [-4.53, 10.946, 21.03], [-1.757, 8.167, 21.057], [-1.07, 3.323, 21.058], [-6.61, 8.866, 21.029], [-3.834, 6.091, 21.057], [1.356, 2.979, 21.039], [-4.18, 8.518, 21.029], [-1.414, 5.747, 21.059], [-0.724, 0.902, 21.038], [-6.257, 6.438, 21.028], [-3.492, 3.668, 21.064]]}, "structure_relaxed_in_r2scan": {"lattice_angstrom": [[4.156, 4.156, 0.0], [-8.311, 8.311, 0.0], [-1.284, 0.295, 38.664]], "species": ["Al", "Co", "Al", "Al", "Al", "Co", "Co", "Co", "Al", "Al", "Co", "Co", "Al", "Co", "Co", "Al", "Co", "Al", "Co", "Al", "Al", "Co", "Al", "Co", "As", "As", "Co", "As", "As", "In", "In", "As", "As", "As", "As", "In", "In", "Al", "Al", "Al", "Al", "As", "As", "As", "As", "In", "In", "In", "In", "As", "As", "As", "As", "Al", "Al", "Al", "Al", "As", "As", "As", "As", "In", "In", "In", "In", "As", "As", "As", "As", "Al", "Al", "Al", "Al", "As", "As", "As", "As", "In", "In", "In", "In", "As", "As", "As", "As", "Al", "Al", "Al", "Al", "As", "As", "Co", "As", "Co", "Al", "Co", "Co", "Co", "Al", "Al", "Co", "Al", "Al", "Al", "Co", "Co", "Al", "Co", "Al", "Al", "Al", "Co", "Al", "Al", "Co", "Co", "Co", "Al", "Al", "Al", "Al", "Al", "Al", "Co", "Co", "Co", "Co", "Co", "Co", "Al", "Al", "Al", "Al", "Al", "Al", "Co", "Co", "Co", "Co", "Co", "Co", "Al", "Al", "Al", "Al", "Al", "Al", "Co", "Co", "Co", "Co", "Co", "Co"], "cartesian_positions_angstrom": [[3.678, 3.721, -15.638], [1.257, 4.064, -15.641], [0.918, 6.484, -15.586], [1.604, 1.651, -15.629], [-1.169, 4.394, -15.607], [3.336, 6.134, -15.622], [-2.197, 11.682, -15.677], [-4.275, 9.611, -15.675], [-3.934, 7.189, -15.657], [-1.846, 9.263, -15.656], [-1.509, 6.835, -15.633], [0.562, 8.925, -15.616], [2.273, 5.122, -13.589], [2.662, 2.744, -13.654], [2.004, 7.516, -13.596], [-5.341, 8.667, -13.698], [4.705, 4.72, -13.701], [-0.422, 7.82, -13.607], [-0.158, 5.375, -13.665], [-3.279, 10.608, -13.682], [0.277, 2.982, -13.604], [-0.807, 10.326, -13.661], [-2.55, 5.787, -13.604], [-2.89, 8.222, -13.706], [-1.19, 4.514, -11.74], [3.708, 3.782, -11.748], [-2.185, 11.691, -11.864], [-1.808, 9.202, -11.829], [-3.997, 7.388, -11.829], [-2.182, 6.287, -10.01], [2.152, 1.52, -10.676], [-4.446, 10.329, -8.494], [-4.111, 6.226, -8.262], [0.093, 2.089, -8.866], [0.164, 6.316, -8.783], [2.229, 6.168, -10.671], [-6.319, 6.605, -9.544], [0.099, 8.21, -7.173], [-4.158, 8.361, -7.06], [-0.079, 0.075, -7.338], [0.075, 4.159, -7.445], [-2.012, 8.305, -5.862], [-6.327, 8.308, -5.887], [2.051, 4.182, -5.93], [-1.946, 4.144, -5.928], [-2.078, 6.233, -4.298], [-6.233, 6.233, -4.298], [2.078, 2.078, -4.298], [2.078, 6.233, -4.298], [0.0, 6.233, -2.695], [-4.156, 6.233, -2.695], [-4.156, 10.389, -2.695], [0.0, 2.078, -2.695], [0.0, 8.311, -1.348], [-4.156, 8.311, -1.348], [0.0, 0.0, -1.348], [0.0, 4.156, -1.348], [-2.078, 8.311, 0.0], [-6.233, 8.311, 0.0], [2.078, 4.156, 0.0], [-2.078, 4.156, 0.0], [-2.078, 6.233, 1.603], [-6.233, 6.233, 1.603], [2.078, 2.078, 1.603], [2.078, 6.233, 1.603], [0.0, 6.233, 3.206], [-4.156, 6.233, 3.206], [-4.156, 10.389, 3.206], [0.0, 2.078, 3.206], [0.0, 8.311, 4.554], [-4.156, 8.311, 4.554], [0.0, 0.0, 4.554], [0.0, 4.156, 4.554], [-2.103, 8.307, 5.911], [-6.214, 8.362, 5.887], [2.09, 4.11, 5.898], [-2.093, 4.194, 5.916], [-6.13, 10.385, 7.578], [-6.287, 6.286, 7.454], [2.13, 6.216, 7.431], [-2.208, 6.266, 7.583], [-4.039, 10.532, 9.214], [0.035, 1.949, 9.036], [-0.011, 6.123, 8.95], [-4.342, 6.104, 9.172], [-8.004, 8.43, 10.64], [-0.154, 4.056, 10.154], [-3.018, 9.312, 11.1], [-0.515, 6.994, 11.161], [-5.29, 7.617, 11.15], [-2.375, 4.658, 11.275], [-4.736, 5.193, 11.265], [2.051, 4.018, 11.268], [1.381, 2.974, 13.214], [-4.536, 10.877, 13.099], [-4.223, 8.516, 13.097], [-6.249, 6.45, 13.116], [-1.379, 5.765, 13.145], [0.997, 5.438, 13.089], [-6.635, 8.909, 13.125], [-3.473, 3.711, 13.151], [-1.026, 3.267, 13.117], [-1.76, 8.185, 13.159], [-3.782, 6.16, 13.17], [-0.714, 0.799, 13.051], [-5.558, 9.887, 15.136], [-3.138, 9.554, 15.098], [-7.641, 7.805, 15.1], [2.407, 4.015, 15.1], [-5.22, 7.479, 15.108], [0.305, 1.913, 15.092], [-0.02, 4.357, 15.122], [-0.364, 6.79, 15.124], [-2.43, 4.715, 15.127], [-2.787, 7.143, 15.135], [-2.113, 2.284, 15.103], [-4.858, 5.059, 15.148], [-1.749, 8.173, 17.1], [1.015, 5.397, 17.088], [-4.525, 10.937, 17.082], [-3.829, 6.094, 17.102], [-1.061, 3.32, 17.085], [-6.604, 8.858, 17.08], [-1.405, 5.749, 17.11], [1.361, 2.971, 17.093], [-4.174, 8.514, 17.096], [-3.48, 3.668, 17.113], [-0.718, 0.895, 17.085], [-6.256, 6.438, 17.094], [-0.367, 6.784, 19.084], [2.397, 4.014, 19.067], [-3.138, 9.554, 19.065], [-2.446, 4.706, 19.085], [0.321, 1.938, 19.066], [-5.215, 7.477, 19.065], [-0.025, 4.361, 19.075], [-5.565, 9.9, 19.062], [-2.79, 7.131, 19.079], [-2.101, 2.282, 19.074], [-7.643, 7.825, 19.059], [-4.869, 5.053, 19.081], [1.014, 5.401, 21.065], [-4.525, 10.944, 21.036], [-1.751, 8.167, 21.068], [-1.067, 3.321, 21.065], [-6.605, 8.865, 21.039], [-3.829, 6.09, 21.065], [1.358, 2.976, 21.04], [-4.176, 8.516, 21.031], [-1.409, 5.746, 21.059], [-0.717, 0.901, 21.037], [-6.254, 6.439, 21.03], [-3.49, 3.667, 21.066]]}}, {"contact_face": "(100)", "contact_strains_percent": [-1.9, -1.9], "area_angstrom2": 69.1, "formula": "Al61As33Co36In14", "electron_barrier_eV": 0.39, "hole_barrier_eV": 0.97, "interface_energy_J_per_m2": 1.67, "rough_electron_barriers_at_the_semiconductors_upper_and_lower_faces_from_the_field_in_its_middle_eV": [0.47, 0.31], "k_mesh": [4, 4, 1], "largest_force_eV_per_angstrom": 0.056, "relaxation_settled": true, "thickest_mixed_layer_angstrom": 0.0, "contact_atoms": 81, "contact_atoms_over_3.6_angstrom_from_the_semiconductors": 63, "structure_from_the_learned_potential": {"lattice_angstrom": [[8.311, 0.0, 0.0], [0.0, 8.311, 0.0], [-2.778, -4.153, 36.898]], "species": ["Al", "Al", "Al", "Al", "Al", "Al", "Al", "Al", "Al", "Co", "Co", "Co", "Co", "Co", "Co", "Co", "Co", "Co", "Al", "Al", "Al", "Al", "Al", "Al", "Al", "Al", "Al", "As", "As", "As", "As", "In", "In", "Al", "Al", "Al", "Al", "As", "As", "As", "As", "In", "In", "In", "In", "As", "As", "As", "As", "Al", "Al", "Al", "Al", "As", "As", "As", "As", "In", "In", "In", "In", "As", "As", "As", "As", "Al", "Al", "Al", "Al", "As", "As", "As", "As", "In", "In", "In", "In", "As", "As", "As", "As", "Al", "Al", "Al", "Al", "As", "As", "As", "As", "As", "Al", "Al", "Al", "Al", "Al", "Al", "Al", "Al", "Al", "Co", "Co", "Co", "Co", "Co", "Co", "Co", "Co", "Co", "Al", "Al", "Al", "Al", "Al", "Al", "Al", "Al", "Al", "Co", "Co", "Co", "Co", "Co", "Co", "Co", "Co", "Co", "Al", "Al", "Al", "Al", "Al", "Al", "Al", "Al", "Al", "Co", "Co", "Co", "Co", "Co", "Co", "Co", "Co", "Co"], "cartesian_positions_angstrom": [[2.078, 0.697, -14.129], [2.078, 3.475, -14.129], [7.608, 3.474, -14.125], [4.859, 3.474, -14.124], [7.608, 0.697, -14.125], [4.859, 0.697, -14.123], [7.6, 6.241, -14.098], [4.866, 6.241, -14.096], [2.078, 6.241, -14.124], [6.233, 2.085, -12.662], [3.468, 2.085, -12.698], [0.688, 2.085, -12.699], [0.67, 4.848, -12.652], [0.67, 7.632, -12.653], [3.486, 4.848, -12.652], [3.486, 7.632, -12.651], [6.234, 7.626, -12.552], [6.234, 4.853, -12.55], [2.077, 0.676, -11.269], [2.078, 3.498, -11.267], [7.637, 0.748, -11.24], [4.83, 3.422, -11.236], [4.83, 0.749, -11.239], [7.638, 3.421, -11.235], [7.655, 6.241, -11.161], [4.812, 6.24, -11.159], [2.078, 6.241, -11.376], [7.592, 2.08, -8.762], [4.863, 2.079, -8.76], [7.643, 6.234, -8.618], [4.824, 6.236, -8.615], [2.074, 2.085, -8.895], [2.079, 6.221, -8.71], [-0.141, 0.032, -7.342], [-0.143, 4.129, -7.34], [4.309, 8.342, -7.333], [4.311, 4.13, -7.334], [6.242, 0.014, -5.821], [6.241, 4.141, -5.82], [2.083, 0.003, -6.084], [2.083, 4.157, -6.084], [6.233, 6.233, -4.298], [6.233, 2.078, -4.298], [2.078, 6.233, -4.298], [2.078, 2.078, -4.298], [0.0, 6.233, -2.695], [0.0, 2.078, -2.695], [4.156, 6.233, -2.695], [4.156, 2.078, -2.695], [0.0, 0.0, -1.348], [0.0, 4.156, -1.348], [4.156, 8.311, -1.348], [4.156, 4.156, -1.348], [6.233, 0.0, 0.0], [6.233, 4.156, 0.0], [2.078, 0.0, 0.0], [2.078, 4.156, 0.0], [6.233, 6.233, 1.603], [6.233, 2.078, 1.603], [2.078, 6.233, 1.603], [2.078, 2.078, 1.603], [0.0, 6.233, 3.206], [0.0, 2.078, 3.206], [4.156, 6.233, 3.206], [4.156, 2.078, 3.206], [0.0, 0.0, 4.554], [0.0, 4.156, 4.554], [4.156, 8.311, 4.554], [4.156, 4.156, 4.554], [6.233, -0.014, 5.91], [6.233, 4.161, 5.91], [2.077, 0.034, 5.9], [2.077, 4.115, 5.899], [2.074, 6.23, 7.42], [6.23, 2.074, 7.495], [6.231, 6.23, 7.534], [2.072, 2.076, 7.573], [4.096, 6.222, 9.076], [0.055, 6.227, 9.077], [4.198, 2.071, 9.157], [8.263, 2.075, 9.158], [4.1, 8.265, 10.478], [0.046, 8.27, 10.481], [4.103, 4.182, 10.487], [0.042, 4.188, 10.488], [6.227, 7.699, 11.826], [2.075, 0.186, 11.866], [6.227, 4.789, 11.829], [2.073, 3.954, 11.873], [6.227, 2.086, 12.089], [2.07, 2.086, 13.884], [2.071, 7.624, 14.104], [2.07, 4.862, 14.102], [7.564, 2.088, 14.173], [4.889, 2.09, 14.172], [4.908, 4.848, 14.183], [7.546, 4.847, 14.182], [4.908, 7.642, 14.184], [7.546, 7.642, 14.182], [3.464, 6.244, 15.504], [0.677, 6.244, 15.505], [3.463, 0.716, 15.521], [0.68, 0.715, 15.522], [3.463, 3.462, 15.521], [0.679, 3.462, 15.522], [6.227, 6.244, 15.648], [6.227, 0.697, 15.682], [6.227, 3.48, 15.682], [2.071, 2.089, 16.995], [2.07, 7.634, 16.998], [2.07, 4.855, 16.998], [4.822, 7.632, 17.054], [7.631, 7.632, 17.055], [4.825, 2.089, 17.057], [7.628, 2.089, 17.058], [4.822, 4.857, 17.054], [7.631, 4.857, 17.055], [6.227, 6.244, 18.489], [6.226, 3.473, 18.501], [6.226, 0.704, 18.501], [3.444, 6.244, 18.468], [3.444, 3.472, 18.479], [3.444, 0.705, 18.479], [0.698, 6.244, 18.468], [0.698, 3.472, 18.481], [0.698, 0.705, 18.481], [7.615, 7.631, 19.91], [7.614, 4.858, 19.91], [7.614, 2.089, 19.916], [4.837, 7.63, 19.908], [4.837, 4.859, 19.908], [4.838, 2.089, 19.912], [2.071, 7.63, 19.908], [2.071, 4.859, 19.908], [2.07, 2.089, 19.912], [6.225, 6.244, 21.33], [6.221, 3.471, 21.346], [6.221, 0.706, 21.347], [3.454, 6.244, 21.334], [3.455, 3.469, 21.346], [3.455, 0.708, 21.346], [0.688, 6.244, 21.329], [0.693, 3.471, 21.346], [0.693, 0.706, 21.347]]}, "structure_relaxed_in_r2scan": {"lattice_angstrom": [[8.311, 0.0, 0.0], [0.0, 8.311, 0.0], [-2.778, -4.384, 37.012]], "species": ["Al", "Al", "Al", "Al", "Al", "Al", "Al", "Al", "Al", "Co", "Co", "Co", "Co", "Co", "Co", "Co", "Co", "Co", "Al", "Al", "Al", "Al", "Al", "Al", "Al", "Al", "Al", "As", "As", "As", "As", "In", "In", "Al", "Al", "Al", "Al", "As", "As", "As", "As", "In", "In", "In", "In", "As", "As", "As", "As", "Al", "Al", "Al", "Al", "As", "As", "As", "As", "In", "In", "In", "In", "As", "As", "As", "As", "Al", "Al", "Al", "Al", "As", "As", "As", "As", "In", "In", "In", "In", "As", "As", "As", "As", "Al", "Al", "Al", "Al", "As", "As", "As", "As", "As", "Al", "Al", "Al", "Al", "Al", "Al", "Al", "Al", "Al", "Co", "Co", "Co", "Co", "Co", "Co", "Co", "Co", "Co", "Al", "Al", "Al", "Al", "Al", "Al", "Al", "Al", "Al", "Co", "Co", "Co", "Co", "Co", "Co", "Co", "Co", "Co", "Al", "Al", "Al", "Al", "Al", "Al", "Al", "Al", "Al", "Co", "Co", "Co", "Co", "Co", "Co", "Co", "Co", "Co"], "cartesian_positions_angstrom": [[2.078, 0.926, -14.282], [2.078, 3.712, -14.3], [7.609, 3.712, -14.298], [4.858, 3.712, -14.298], [7.607, 0.921, -14.27], [4.86, 0.921, -14.27], [7.606, 6.492, -14.25], [4.862, 6.492, -14.25], [2.077, 6.488, -14.279], [6.233, 2.306, -12.807], [3.489, 2.326, -12.869], [0.668, 2.326, -12.869], [0.66, 5.095, -12.833], [0.656, 7.877, -12.764], [3.496, 5.096, -12.834], [3.5, 7.877, -12.765], [6.233, 7.868, -12.638], [6.234, 5.116, -12.74], [2.077, 0.958, -11.464], [2.078, 3.709, -11.473], [7.649, 1.0, -11.304], [4.843, 3.685, -11.478], [4.818, 1.0, -11.303], [7.624, 3.683, -11.479], [7.66, 6.459, -11.255], [4.809, 6.459, -11.256], [2.077, 6.499, -11.508], [7.785, 1.914, -8.685], [4.681, 1.915, -8.685], [7.902, 6.164, -8.679], [4.554, 6.167, -8.683], [2.077, 2.237, -9.113], [2.072, 5.278, -9.123], [-0.078, -0.097, -7.272], [-0.142, 4.043, -7.33], [4.234, 8.216, -7.272], [4.296, 4.044, -7.332], [6.233, -0.028, -5.837], [6.232, 4.138, -5.832], [2.078, -0.022, -5.979], [2.078, 4.13, -6.001], [6.233, 6.233, -4.298], [6.233, 2.078, -4.298], [2.078, 6.233, -4.298], [2.078, 2.078, -4.298], [0.0, 6.233, -2.695], [0.0, 2.078, -2.695], [4.156, 6.233, -2.695], [4.156, 2.078, -2.695], [0.0, 0.0, -1.348], [0.0, 4.156, -1.348], [4.156, 8.311, -1.348], [4.156, 4.156, -1.348], [6.233, 0.0, 0.0], [6.233, 4.156, 0.0], [2.078, 0.0, 0.0], [2.078, 4.156, 0.0], [6.233, 6.233, 1.603], [6.233, 2.078, 1.603], [2.078, 6.233, 1.603], [2.078, 2.078, 1.603], [0.0, 6.233, 3.206], [0.0, 2.078, 3.206], [4.156, 6.233, 3.206], [4.156, 2.078, 3.206], [0.0, 0.0, 4.554], [0.0, 4.156, 4.554], [4.156, 8.311, 4.554], [4.156, 4.156, 4.554], [6.233, -0.019, 5.913], [6.233, 4.171, 5.912], [2.078, 0.034, 5.914], [2.077, 4.119, 5.912], [2.074, 6.231, 7.457], [6.231, 2.076, 7.494], [6.23, 6.231, 7.562], [2.075, 2.078, 7.6], [4.101, 6.222, 9.107], [0.047, 6.224, 9.109], [4.212, 2.074, 9.167], [8.249, 2.075, 9.166], [4.15, 8.278, 10.512], [-0.006, 8.281, 10.514], [4.161, 4.172, 10.529], [-0.018, 4.172, 10.529], [6.227, 7.609, 11.836], [2.073, 0.201, 11.846], [6.227, 4.916, 11.837], [2.071, 3.953, 11.854], [6.229, 2.089, 12.042], [2.07, 2.092, 13.847], [2.07, 7.631, 14.076], [2.07, 4.866, 14.074], [7.553, 2.095, 14.121], [4.901, 2.095, 14.119], [4.911, 4.846, 14.145], [7.541, 4.846, 14.144], [4.911, 7.653, 14.147], [7.542, 7.654, 14.147], [3.472, 6.249, 15.47], [0.668, 6.249, 15.472], [3.464, 0.723, 15.48], [0.677, 0.723, 15.483], [3.464, 3.464, 15.479], [0.676, 3.466, 15.483], [6.226, 6.25, 15.615], [6.226, 0.705, 15.634], [6.226, 3.484, 15.633], [2.07, 2.094, 16.949], [2.07, 7.643, 16.952], [2.071, 4.856, 16.951], [4.827, 7.641, 17.011], [7.625, 7.641, 17.012], [4.83, 2.094, 17.008], [7.622, 2.094, 17.01], [4.827, 4.858, 17.01], [7.624, 4.858, 17.011], [6.226, 6.25, 18.447], [6.226, 3.478, 18.46], [6.225, 0.71, 18.46], [3.443, 6.249, 18.422], [3.444, 3.477, 18.427], [3.444, 0.711, 18.432], [0.698, 6.249, 18.42], [0.697, 3.478, 18.43], [0.698, 0.71, 18.431], [7.613, 7.637, 19.866], [7.613, 4.862, 19.865], [7.612, 2.096, 19.868], [4.838, 7.636, 19.865], [4.838, 4.862, 19.863], [4.84, 2.096, 19.867], [2.071, 7.636, 19.861], [2.071, 4.862, 19.859], [2.07, 2.096, 19.863], [6.223, 6.245, 21.297], [6.22, 3.478, 21.317], [6.221, 0.717, 21.308], [3.454, 6.243, 21.308], [3.454, 3.476, 21.312], [3.454, 0.72, 21.317], [0.691, 6.245, 21.293], [0.693, 3.478, 21.311], [0.692, 0.717, 21.302]]}}], "notes_on_the_results": {"notes": ["the search could add or remove atoms at the chemical potentials given, as if from a reservoir, and the interface energy includes what that gained; had the two crystals been their only source, with pure elements left over or the alloy's proportions shifted, the same cells would give 1.74 J/m², or less if those elements reacted in turn", "along (001) this ordered alloy is a stack of pure planes, and the search tried only three of each face's four endings, so which parent compound's layer meets the contact, and a surplus of up to a plane, may come from that limit or from only a slight preference"]}, "run_times": ["structure search with the learned potential PET-MAD, 5 runs (143 to 170 atoms): 659 to 790 s each on 16 vCPUs (AMD EPYC).", "r²SCAN relaxation in our DFT code, 3 runs (144 to 153 atoms): 231 to 320 s each on 16 vCPUs (AMD EPYC, Intel Xeon).", "r²SCAN single point in our DFT code (151 atoms): 792 s on 16 vCPUs (AMD EPYC).", "r²SCAN single point in our DFT code, 2 runs (144 to 153 atoms): 110 to 415 s each on 16 vCPUs (AMD EPYC)."]}